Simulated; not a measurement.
{"formula": "Sm3MnGaS7", "space_group": "P6_3", "property": "phonon spectrum", "method": {"name": "harmonic phonons by finite displacements in r²SCAN", "program": "Our DFT code for the forces and phonopy 4.13 for the interpolation, with our own scripts for the force constants and sums", "known_error": "In our tests of r²SCAN on magnetic insulators, mostly with a U, the highest optical frequency at Γ, without any longitudinal shift, was typically 1% from the measured one and at worst 35% (17 crystals), and the entropy, which lacks the spins' part, up to 22% too low (4)."}, "notes": ["The force constants are from frozen waves at 4 distinct wavevectors, on a superlattice that is at least 12 Å across.", "The LO–TO splitting is from Born charges and ε∞ found by perturbation theory in our DFT code with PBEsol+U, on the crystal as relaxed in PBEsol+U, with a U of 3.9 eV on Mn, so the longitudinal modes and the highest frequency are less sure than the rest.", "The optical frequencies at Γ are without the shift of the longitudinal modes.", "The sums over the modes are given whether or not the crystal survives to each temperature, and leave out anharmonicity, thermal expansion and the spins' part.", "The sums also lack the part of the 4f electrons that are held in the core.", "An instability between the calculated wavevectors could be missed, as could a weak one to a uniform strain.", "The Debye temperature is that of a Debye spectrum with the same mean frequency, and can lie far from the usual one, which rests on the sound waves.", "The dispersion's lines are in the reciprocal axes of the conventional cell, and run from Γ up to the wave that doubles the primitive cell. A point with * is interpolated, which is least sure for the lowest branches, and can make a real mode imaginary. At ζ = 0 the longitudinal modes have their shift for that direction.", "Our tests of these vibrations against measurement had no crystal with a partly filled 4f shell in the core.", "The remaining notes are on the crystal's structure and ground state.", "Sm is calculated as trivalent, with its 4f electrons held in the core, so their moment and levels are left out. Its PAW file is pslibrary's, regenerated with an added f projector that was set by agreement with VASP.", "Sm's empty 4f level may really lie below the conduction band, and narrow the gap.", "r²SCAN can choose the wrong magnetic order, or give one to a crystal that really has none."], "caution": "The crystal's structure or ground state is in some doubt; see the notes after the results.", "values": {"has_imaginary_modes": false, "highest_frequency_cm-1": 393, "optical_frequencies_at_gamma_cm-1": [49, 74, 74, 74, 78, 78, 83, 83, 84, 88, 88, 91, 96, 96, 112, 112, 115, 115, 128, 128, 130, 138, 138, 146, 154, 163, 171, 180, 182, 182, 186, 194, 194, 197, 204, 204, 205, 205, 217, 224, 224, 228, 228, 237, 237, 237, 237, 239, 241, 254, 254, 254, 256, 256, 266, 276, 276, 279, 285, 293, 293, 344, 344, 348, 350, 353, 353, 383, 384], "highest_longitudinal_frequency_at_gamma_cm-1": 393, "frequencies_at_zone_boundary_cm-1": {"M": [42, 44, 50, 51, 68, 68, 72, 75, 77, 78, 84, 86, 89, 91, 92, 94, 98, 100, 112, 116, 116, 119, 128, 132, 137, 141, 149, 155, 163, 167, 174, 180, 189, 191, 196, 196, 201, 202, 204, 206, 212, 221, 221, 227, 229, 230, 231, 237, 237, 242, 244, 246, 248, 255, 257, 257, 269, 276, 279, 279, 285, 292, 294, 297, 344, 348, 349, 353, 356, 358, 383, 383], "L": [54, 54, 61, 61, 67, 67, 69, 69, 76, 76, 80, 80, 88, 88, 99, 99, 105, 105, 117, 117, 122, 122, 130, 130, 135, 135, 144, 144, 170, 170, 183, 183, 191, 191, 198, 198, 201, 201, 207, 207, 213, 213, 219, 219, 224, 224, 227, 227, 236, 236, 243, 243, 258, 258, 261, 261, 272, 272, 278, 278, 285, 285, 292, 292, 347, 347, 349, 349, 353, 353, 386, 386], "A": [55, 55, 57, 57, 66, 66, 66, 66, 68, 68, 92, 92, 92, 92, 92, 92, 107, 107, 116, 116, 117, 117, 135, 135, 137, 137, 137, 137, 173, 173, 183, 183, 188, 188, 191, 191, 201, 201, 211, 211, 214, 214, 218, 218, 225, 225, 236, 236, 241, 241, 242, 242, 254, 254, 260, 260, 273, 273, 279, 279, 283, 283, 290, 290, 346, 346, 349, 349, 351, 351, 388, 388]}, "dispersion_cm-1": {"(ζ, 0, 0)": {"ζ = 0": [0, 0, 0, 49, 74, 74, 74, 78, 78, 83, 83, 84, 88, 89, 91, 96, 96, 112, 114, 115, 115, 128, 128, 130, 138, 142, 146, 154, 163, 171, 180, 182, 186, 188, 194, 194, 197, 204, 205, 205, 217, 217, 224, 228, 228, 237, 237, 237, 237, 239, 241, 241, 254, 254, 256, 256, 266, 276, 276, 279, 285, 291, 293, 294, 344, 348, 350, 353, 353, 355, 383, 384], "ζ = 1/4*": [26, 27, 41, 53, 69, 71, 72, 74, 76, 80, 83, 86, 88, 91, 93, 94, 95, 111, 114, 114, 116, 123, 128, 133, 137, 140, 150, 152, 163, 168, 178, 181, 187, 188, 195, 197, 198, 202, 205, 206, 214, 221, 223, 228, 228, 233, 233, 236, 238, 240, 242, 246, 250, 252, 256, 260, 267, 277, 278, 279, 285, 292, 294, 296, 344, 348, 349, 353, 355, 357, 383, 383], "ζ = 1/2": [42, 44, 50, 51, 68, 68, 72, 75, 77, 78, 84, 86, 89, 91, 92, 94, 98, 100, 112, 116, 116, 119, 128, 132, 137, 141, 149, 155, 163, 167, 174, 180, 189, 191, 196, 196, 201, 202, 204, 206, 212, 221, 221, 227, 229, 230, 231, 237, 237, 242, 244, 246, 248, 255, 257, 257, 269, 276, 279, 279, 285, 292, 294, 297, 344, 348, 349, 353, 356, 358, 383, 383]}, "(ζ, ζ, 0)": {"ζ = 0": [0, 0, 0, 49, 74, 74, 74, 78, 78, 83, 83, 84, 88, 89, 91, 96, 96, 112, 114, 115, 115, 128, 128, 130, 138, 142, 146, 154, 163, 171, 180, 182, 186, 188, 194, 194, 197, 204, 205, 205, 217, 217, 224, 228, 228, 237, 237, 237, 237, 239, 241, 241, 254, 254, 256, 256, 266, 276, 276, 279, 285, 291, 293, 294, 344, 348, 350, 353, 353, 355, 383, 384], "ζ = 1/3*": [44, 54, 54, 55, 60, 60, 70, 70, 80, 82, 82, 86, 91, 92, 92, 95, 104, 104, 104, 115, 115, 117, 130, 130, 135, 145, 145, 160, 160, 166, 174, 184, 184, 195, 195, 198, 200, 200, 206, 206, 211, 222, 225, 225, 227, 231, 233, 233, 238, 238, 240, 251, 252, 252, 256, 256, 271, 278, 280, 281, 281, 293, 293, 297, 344, 348, 348, 356, 356, 356, 383, 383], "ζ = 1/2": [42, 44, 50, 51, 68, 68, 72, 75, 77, 78, 84, 86, 89, 91, 92, 94, 98, 100, 112, 116, 116, 119, 128, 132, 137, 141, 149, 155, 163, 167, 174, 180, 189, 191, 196, 196, 201, 202, 204, 206, 212, 221, 221, 227, 229, 230, 231, 237, 237, 242, 244, 246, 248, 255, 257, 257, 269, 276, 279, 279, 285, 292, 294, 297, 344, 348, 349, 353, 356, 358, 383, 383]}, "(0, 0, ζ)": {"ζ = 0": [0, 0, 0, 49, 74, 74, 74, 78, 78, 83, 83, 84, 88, 88, 92, 96, 96, 112, 112, 115, 115, 128, 128, 130, 138, 138, 146, 161, 163, 180, 182, 182, 186, 190, 194, 194, 204, 204, 205, 205, 212, 221, 224, 224, 228, 228, 237, 237, 237, 237, 239, 254, 254, 254, 256, 256, 265, 266, 276, 276, 285, 292, 293, 293, 344, 344, 348, 350, 353, 353, 384, 393], "ζ = 1/4*": [36, 36, 55, 59, 65, 66, 66, 71, 72, 79, 81, 84, 90, 90, 93, 95, 104, 113, 114, 116, 117, 123, 133, 134, 135, 135, 136, 161, 164, 174, 176, 185, 188, 194, 195, 197, 203, 203, 206, 208, 212, 218, 221, 222, 223, 230, 231, 231, 235, 241, 247, 250, 255, 255, 256, 256, 268, 270, 274, 285, 287, 288, 289, 290, 344, 346, 350, 351, 351, 352, 385, 391], "ζ = 1/2": [55, 55, 57, 57, 66, 66, 66, 66, 68, 68, 92, 92, 92, 92, 92, 92, 107, 107, 116, 116, 117, 117, 135, 135, 137, 137, 137, 137, 173, 173, 183, 183, 188, 188, 191, 191, 201, 201, 211, 211, 214, 214, 218, 218, 225, 225, 236, 236, 241, 241, 242, 242, 254, 254, 260, 260, 273, 273, 279, 279, 283, 283, 290, 290, 346, 346, 349, 349, 351, 351, 388, 388]}}, "density_of_states": {"bin_width_cm-1": 20, "percent_of_modes": [0, 1, 4, 9, 9, 7, 7, 2, 4, 8, 9, 9, 8, 6, 6, 0, 0, 8, 0, 3]}, "mean_frequency_cm-1": 193, "mean_frequency_by_element_cm-1": {"Sm": 102, "Mn": 146, "Ga": 188, "S": 239}, "debye_temperature_of_the_mean_frequency_K": 370, "widest_gap_cm-1": 46, "branch_groups": [{"branches": 64, "range_cm-1": [0, 297], "kinetic_energy_percent": {"S": 56, "Sm": 28}}, {"branches": 6, "range_cm-1": [343, 358], "kinetic_energy_percent": {"S": 82, "Ga": 17}}, {"branches": 2, "range_cm-1": [383, 393], "kinetic_energy_percent": {"S": 77, "Ga": 23}}], "zero_point_energy_meV_per_atom": 35.8, "vibrational_free_energy_meV_per_atom": {"50 K": 35, "100 K": 32, "200 K": 15, "298 K": -13, "600 K": -140, "1000 K": -367}, "vibrational_entropy_J_per_K_mol_atoms": {"50 K": 3.3, "100 K": 10.2, "200 K": 22.6, "298 K": 31.3, "600 K": 48.0, "1000 K": 60.6}, "isochoric_heat_capacity_J_per_K_mol_atoms": {"50 K": 6.3, "100 K": 14.1, "200 K": 20.9, "298 K": 22.9, "600 K": 24.4, "1000 K": 24.7}, "isochoric_specific_heat_at_298_K_J_per_g_K": 0.344, "mean_on_site_force_constant_N_per_m": {"Sm": 117, "Mn": 79, "Ga": 194, "S": 118}, "rms_displacement_along_one_axis_at_298_K_Å": {"Sm": 0.091, "Mn": 0.1, "Ga": 0.089, "S": 0.09}, "rms_displacement_along_one_axis_at_0_K_Å": {"Sm": 0.037, "Mn": 0.049, "Ga": 0.042, "S": 0.051}, "rms_displacement_by_axis_at_298_K_Å": {"Sm": {"c": 0.094, "perpendicular to c": 0.089}, "Mn": {"c": 0.096, "perpendicular to c": 0.101}, "Ga": {"c": 0.078, "perpendicular to c": 0.094}, "S": {"c": 0.09, "perpendicular to c": 0.09}}}, "structure": {"cell": {"a": 9.863, "c": 6.159}, "sites": [["Sm", "6c", 0.1511, 0.3781, 0], ["Mn", "2a", 0, 0, 0.31], ["Ga", "2b", "1/3", "2/3", 0.4223], ["S", "2b", "1/3", "2/3", 0.7868], ["S", "6c", 0.1, 0.2398, 0.5751], ["S", "6c", 0.0928, 0.5728, 0.2692]], "relaxed_in": "r²SCAN", "starting_structure": "a calculated one from the Materials Project"}, "ground_state": {"method": "r²SCAN", "program": "our DFT code", "energy_above_hull_meV_per_atom": 0, "magnetic_order_without_4f_moments": "antiferromagnetic"}, "notes_on_the_results": {"notes": ["The zone's boundary is listed only where a wave doubles the cell. The softest mode there has 73% of its kinetic energy on Sm and 19% on S, and moves the atoms mostly perpendicular to c. Sm moves furthest.", "The forces are those of its calculated antiferromagnetic order at 0 K.", "The remaining notes are on the crystal's structure and ground state.", "Without a U, the gap in r²SCAN of a compound with moments on an open d shell can be several times too narrow."]}, "run_times": {"this_property": ["Our DFT code, r²SCAN single point, 109 runs (spin-polarised): from 39 s (24 atoms, 72 k-points) to 2.5 min (48 atoms, 36 k-points) on 16 vCPUs (AMD EPYC), summing to 3.0 h.", "Our DFT code, PBEsol+U single point (24 atoms, 36 k-points, spin-polarised): 62 s on 4 vCPUs (AMD EPYC).", "Our DFT code, PBEsol+U single point (24 atoms, 96 k-points, spin-polarised): 34 s on 16 vCPUs (AMD EPYC).", "Our DFT code, PBEsol+U relaxation (24 atoms, 36 k-points, spin-polarised, 8 steps): 2.2 min on 16 vCPUs (AMD EPYC).", "Our DFT code, PBEsol+U single point with band energies, 5 runs (24 atoms, 96 k-points, spin-polarised): from 42 s (bands at 7 k-points) to 61 s (bands at 30 k-points) on 16 vCPUs (AMD EPYC), summing to 4.4 min.", "Our DFT code, PBEsol+U DFPT permittivity and Born charges with their ground state (24 atoms, 36 k-points, 6×6×6 k-mesh for the field's response in a reduced basis, spin-polarised): 9.0 min on 32 vCPUs (AMD EPYC).", "phonopy, phonon spectrum and thermal properties from given force constants (24 atoms): 4 s on 4 vCPUs (AMD EPYC).", "phonopy, phonon density of states from given force constants (24 atoms): 3 s on 4 vCPUs (AMD EPYC).", "phonopy, phonon dispersion from given force constants (24 atoms): 2 s on 4 vCPUs (AMD EPYC).", "Together these used 54 vCPU-hours."]}}